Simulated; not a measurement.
{"formula": "GdYH2Br4", "space_group": "P-6m2", "property": "refractive index and optical absorption", "method": {"name": "r²SCAN+rVV10 by independent particles, moved to HSE06's gap, without excitons, local fields, phonons or spin–orbit coupling", "program": "dft", "known_error": "We have no test on magnets, and in our tests on 54 other crystals with direct gaps over 1.2 eV, it missed the refractive index measured below the gap by 3% on average."}, "notes": ["In a magnet one shift for all transitions is crude, and those within an ion's own shell, which colour many such crystals, are missing. Local fields would lower the index and the absorption most for light polarised perpendicular to its layers. In our tests on four layered semiconductors, that index less the one within the layers was 0.2 to 0.6 too high, so a large birefringence may be half the real one, and a small one many times too small or of the wrong sign. r²SCAN+rVV10 misplaces the f levels of Gd, so the transitions from or to them are unreliable.", "The onsets rest on HSE06's gap, which is too narrow in such halides, and leave out excitons, which lower a real edge and so take back part of that error. In our tests on five, that gap lay from 1.5 eV under the measured edge of absorption to 0.3 above it.", "The remaining notes are on the crystal's structure and ground state.", "The gap of a halide in r²SCAN+rVV10 is typically 25 to 35% too narrow, by our tests.", "r²SCAN+rVV10 can choose the wrong magnetic order, or give one to a crystal that really has none."], "structure": {"cell": {"a": 3.839, "c": 13.985}, "sites": [["Gd", "1a", 0, 0, 0], ["Y", "1b", 0, 0, 0.5], ["H", "1c", "1/3", "2/3", 0], ["H", "1f", "2/3", "1/3", 0.5], ["Br", "2h", "1/3", "2/3", 0.364], ["Br", "2i", "2/3", "1/3", 0.1378]], "relaxed_in": "r²SCAN+rVV10", "starting_structure": "a calculated one from the Open Quantum Materials Database"}, "values": {"refractive_index_at_long_wavelengths": 2.03, "electronic_permittivity": 4.1, "refractive_index_at_589_nm": 2.07, "refractive_index_at_589_nm_by_polarisation": {"across c": 2.1, "along c": 2.02}, "birefringence_at_long_wavelengths": 0.064, "birefringence_at_589_nm": 0.074, "abbe_number": 31, "onset_of_direct_absorption_at_1_per_μm_eV": 4.8, "onset_above_band_gap_eV": 0.2, "onset_of_direct_absorption_at_10_per_μm_eV": 5.49, "direct_absorption_at_589_nm_per_μm": 0, "efficiency_of_an_ideal_solar_cell_0.5_μm_thick_by_direct_absorption_percent": 0.0}, "ground_state": {"method": "r²SCAN+rVV10", "program": "dft", "energy_above_hull_meV_per_atom": 0, "magnetic_order": "antiferromagnetic"}, "notes_on_the_results": {"notes": ["Every transition is moved up by 1.29 eV, which makes the least direct gap 4.60 eV, as in HSE06. That is also its band gap.", "The transition across r²SCAN+rVV10's least direct gap is forbidden or nearly so: its Kane energy 2|p|²/m is under 0.01 eV. The first transition at that point whose mean Kane energy is 1 eV or more lies 0.89 eV higher.", "Some polarisation reaches 1 per μm at 4.78 eV, and at 4.98 eV all of them do, a spread of 0.19 eV. By axis, it is first reached at 4.79 eV across c and 4.98 eV along c.", "Up to 12 eV, the mean ε₂, smoothed by 0.1 eV, has peaks of 3.3 at 5.9 eV and 7.8 at 7.8 eV."]}, "run_times": {"this_property": ["HSE06 single point with band energies (32 atoms, 9 k-points, bands at 6 k-points, spin-polarised): 2.2 min on 16 vCPUs (AMD EPYC).", "r²SCAN+rVV10 single point with independent-particle optics (32 atoms, 144 k-points, 319 bands, k·p interpolation between the k-points, spin-polarised): 6.8 min on 16 vCPUs (AMD EPYC).", "r²SCAN+rVV10 single point with independent-particle optics (32 atoms, 144 k-points, 1 k-point for the optics, 129 empty bands, spin-polarised): 2.8 min on 16 vCPUs (AMD EPYC).", "Together these used 3.2 vCPU-hours."]}}